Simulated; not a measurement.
{"formula": "CrSnS2", "space_group": "C2/m", "property": "Bader charges", "method": {"name": "r²SCAN, with Bader's analysis of the density", "program": "our DFT code", "known_error": "In our tests on over 100 crystals, our DFT code's and VASP's mean charges of an element differed by 0.01 e in the median, and by about 0.3 e at most, in perchlorates, where our DFT code's match a calculation with all the electrons."}, "notes": ["A Bader charge is not an oxidation state: in a salt it's usually smaller, and in an alloy it also counts how the atoms share the space.", "Our own script averages the atoms' charges, and gives any maximum of the density on a bond between two like atoms of a non-metal or metalloid to those atoms.", "Electrons between the atoms, as in an electride, count as an atom's unless the density has a maximum there.", "The values leave out spin–orbit coupling.", "The remaining notes are on the crystal's structure and ground state.", "Without a U, r²SCAN can turn an insulating sulfide or selenide with moments into a metal, as r²SCAN did GaV₄S₈ in our tests, though most such metals had no gap in HSE06 either.", "r²SCAN can give a metal moments that are too large, or that the real one lacks, and can choose the wrong order."], "caution": "The crystal's structure or ground state is in some doubt; see the notes after the results.", "values": {"mean_charges_e": {"Cr": 1.4, "Sn": 0.51, "S": -0.96}, "mean_basin_volumes_Å3": {"Cr": 9.3, "Sn": 28.3, "S": 23.0}}, "structure": {"cell": {"a": 5.95, "b": 3.471, "c": 8.324, "beta": 103.74}, "sites": [["Cr", "2a", 0, 0, 0], ["Sn", "2d", 0, 0.5, 0.5], ["S", "4i", 0.3887, 0, 0.1614]], "relaxed_in": "r²SCAN", "starting_structure": "a calculated one from the Alexandria database"}, "ground_state": {"method": "r²SCAN", "program": "our DFT code", "energy_above_hull_meV_per_atom": 39, "magnetic_order": "antiferromagnetic"}, "notes_on_the_results": {"notes": ["The remaining notes are on the crystal's structure and ground state.", "The crystal's structure is within 0.1 Å of space group R-3m.", "The crystal's relaxation began in space group C2/c with 8 atoms in the primitive cell, and ended within 0.03 Å of the higher symmetry of space group C2/m.", "In its magnetic order, a distortion shifts atoms by up to 0.03 Å, which is averaged out in the structure that is given."]}, "run_times": {"this_property": ["Our DFT code, r²SCAN single point with Bader charges (32 atoms, 192 k-points, spin-polarised): 2.9 min on 16 vCPUs (Intel Xeon)."]}}